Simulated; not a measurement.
{"formula": "TbRh2B2C", "space_group": "I4/mmm", "property": "electric field gradients and quadrupole couplings", "method": {"name": "r²SCAN", "program": "our DFT code", "known_error": "In our tests on 74 crystals, 83 quadrupole couplings of various elements lay typically 10% from the measured ones, and within 25% four times in five, though small ones can be far off."}, "notes": ["The gradients are for atoms at rest. Vzz is the tensor's principal value of largest size. A coupling is the size of eQVzz/h, for the isotope's tabulated quadrupole moment Q (Stone, IAEA, INDC(NDS)-0833, 2021).", "In our tests on five metals of lanthanides with 4f in the core, each relaxed in both codes, our DFT code's and VASP's gradients at atoms other than the lanthanide and Pt differed by up to a quarter, and small ones and their asymmetries by more.", "Any hyperfine field from the 4f moments of Tb is left out.", "The remaining notes are on the crystal's structure and ground state.", "Tb is calculated as trivalent, with its 4f electrons held in the core, so their moment and levels are left out. Its PAW file is pslibrary's, regenerated with an added f projector that was set by agreement with VASP."], "caution": "Some of these results are doubtful; see the notes after them.", "structure": {"cell": {"a": 3.776, "c": 10.315}, "sites": [["Tb", "2a", 0, 0, 0], ["Rh", "4d", 0, 0.5, 0.25], ["B", "4e", 0, 0, 0.3553], ["C", "2b", 0, 0, 0.5]], "relaxed_in": "r²SCAN", "starting_structure": "a calculated one from the Materials Project"}, "values": {"sites": {"Tb": {"Vzz_1e21_V_per_m2": null}, "Rh": {"Vzz_1e21_V_per_m2": 12.9, "asymmetry": 0.0}, "B": {"Vzz_1e21_V_per_m2": -1.48, "asymmetry": 0.0, "Vzz_axis": "along c (towards a neighbouring C)", "isotope": "11B", "quadrupole_coupling_size_MHz": 1.45, "highest_NQR_line_MHz": 0.726}, "C": {"Vzz_1e21_V_per_m2": -2.8, "asymmetry": 0.0}}}, "ground_state": {"method": "r²SCAN", "program": "our DFT code", "energy_above_hull_meV_per_atom": 0, "magnetic_order_without_4f_moments": "none"}, "notes_on_the_results": {"notes": ["In 10²¹ V/m², Vzz comes out as +0.24 (asymmetry 0.00) at Tb. That isn't given as a value, since the 4f electrons are frozen as a round shell, which leaves out their own gradient.", "By Löwdin's projections, B's p orbital along the axis of Vzz holds 0.93 electrons, and the two across it 0.81 each on average. These counts move charge from anions to cations, so they compare only between sites with like neighbours, and to about 0.03 electron. In our tests an imbalance of under 0.2 electron followed the gradient poorly.", "At Rh and C, a coarser mesh of k-points may change the gradient by up to a quarter, or by 0.04 × 10²¹ V/m² where it is small."]}, "run_times": {"this_property": ["Our DFT code, r²SCAN single point with electric field gradients (6 atoms, 5,400 k-points): 9 s on 16 vCPUs (AMD EPYC).", "Our DFT code, r²SCAN single point with electric field gradients (6 atoms, 3,087 k-points): 15 s on 4 vCPUs (AMD EPYC).", "Our DFT code, r²SCAN single point (6 atoms, 1,200 k-points): 12 s on 4 vCPUs (AMD EPYC).", "Together these used 4.2 vCPU-minutes."]}}